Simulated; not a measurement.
{"material": "amorphous SiO₂/largely crystalline HfO₂ with an oxide layer of 75% Ga and 25% Sc", "family": "dipole layers between amorphous silica and largely crystalline hafnia", "design": {"dopant": "Sc", "codopant": "Ga", "share": 75}, "added_cations_1e14_per_cm2": {"Ga": 5.44, "Sc": 1.81}, "method": "Learned potentials made this structure. NEP89 quenched the two films, and PET-MAD relaxed them, and then, with every mass set to 25 u, melted the middle of the stack at 5000 K, held it at 3200 K for 4.5 ps, cooled it to 1400 K in 9 ps and then to 100 K, and relaxed it. r²SCAN at 500 eV (PAW, Γ point, dipole correction) then relaxed it for up to 12 steps, towards 0.12 eV/Å. Atoms tagged 0 stayed where the potentials put them, and those tagged 2 moved as one body. The undoped stacks' and crystalline oxides' values were calculated beforehand in the DFT code, with the same PAW files. A threshold shift is the vacuum step of a blank, which is the same stack with a layer of HfO₂, less this stack's.", "check_against_measurements": "This method missed its check: for six elements, differences between mean shifts were 0.32 V off, where 0.25 was allowed and predicting no change gives 0.44. That supports a large change's direction, and not its size. The other quantities are unchecked. No measured shift was compared for Ga. Measured with Sc alone, in other stacks: −0.05 V for a whole film of its oxide, with fixed charge taken out (Adachi et al., ECS Transactions 11(4), 157, 2007).", "limits": "There is no silicon channel, gate metal or fixed charge, and the layer was put at the interface by hand. The potentials have no explicit long-range electrostatics. PET-MAD's energies favour large dipoles more than r²SCAN's do, so it probably exaggerates differences between layers. The slab's free faces can set its gap. The melt's height is fixed by an assumed volume for each oxide, which the added thickness mostly repeats.", "note": "This is one small glass. Its step scatters from glass to glass by 0.6 to 1.2 V, depending on the layer, so only the mean of many is a prediction. A state's shares are as the DFT code divides it among the atoms, and another division would give other shares.", "zero_of_the_shifts": "The blank only adds HfO₂ to HfO₂, which should shift nothing, yet its vacuum step lies 0.26 ± 0.05 V from that of the stack with no layer, for an unknown cause. So the zero of these shifts is unsure by about that much, and those from the blank were mostly more negative than the measured ones.", "threshold_shift_of_all_cells_V": {"mean": 0.043, "standard_error": 0.068, "cells": 127, "mean_from_the_stack_with_no_layer": 0.308}, "r2SCAN": {"vacuum_step_hafnia_less_silica_eV": -1.972, "slab_gap_eV": 4.137, "highest_filled_state_shares": {"O": 0.95, "Si": 0.02, "Hf": 0.0, "Ga": 0.01, "Sc": 0.02}, "lowest_empty_state_shares": {"O": 0.4, "Si": 0.0, "Hf": 0.6, "Ga": 0.0, "Sc": 0.0}, "threshold_shift_V": 0.826, "largest_force_left_eV_per_angstrom": 0.073, "dopants": {"Ga": {"effective_coordination_number": 3.97, "oxygen_bond_angstrom": 1.85, "share_of_its_oxygens_on_Si": 0.5, "share_of_its_oxygens_on_Hf": 0.35}, "Sc": {"effective_coordination_number": 4.72, "oxygen_bond_angstrom": 2.077, "share_of_its_oxygens_on_Si": 0.55, "share_of_its_oxygens_on_Hf": 0.27}}, "Si_O_Si_bridges": 41, "oxygens_on_one_Si": 14, "O_O_bonds": 0}, "structure_from_the_learned_potentials": {"cell_angstrom": [10.5, 10.5, 29.0], "elements": "O O O O O O O O O Si O O Si Si O Si Si Si O O O O O O O Si O O O O O Si O O O O O O O O O O Si Si Si O Si O O O Si O O O Si Si O O Si Si Si O Si O Si Si O O Si O Si Si O Hf O O Hf Hf Hf O O Hf Hf O O O O Hf O O O O Hf Hf Hf Hf Hf O O O O Hf Hf O O O Hf O Hf O O O Hf Hf O O Hf O O Hf O Hf O O O Hf Hf O O O O O O Hf O O O O O O O O O O Ga O Sc O O Ga O O O Ga O O Ga Ga O Sc O O O Ga", "tags": "01101110110101000101001000100111001000011100110111111101000100000100111121112212122111121122111111222112222212221121222222121221111122122212111111111111111111111111", "positions_angstrom": [[2.528, 2.356, 8.019], [6.889, 6.112, 12.36], [0.675, 1.482, 10.051], [9.384, 2.866, 5.747], [0.873, 3.309, 14.518], [0.692, 5.077, 12.623], [8.614, 3.0, 17.55], [5.701, 1.542, 8.405], [4.789, 2.147, 10.853], [2.161, 8.232, 10.02], [9.777, 0.232, 6.016], [1.481, 7.122, 11.058], [1.121, 2.605, 8.793], [9.549, 0.147, 12.663], [4.651, 5.591, 5.477], [5.046, 5.304, 8.631], [5.757, 1.38, 6.792], [10.392, 10.432, 9.756], [10.267, 6.33, 7.832], [8.993, 4.59, 14.301], [6.161, 8.542, 8.134], [0.676, 4.146, 8.637], [5.259, 7.794, 13.667], [8.3, 8.687, 6.465], [2.06, 7.514, 8.617], [2.782, 2.344, 6.401], [4.166, 4.316, 12.429], [6.246, 7.569, 5.691], [6.214, 5.723, 7.599], [9.431, 10.308, 11.065], [1.198, 9.52, 10.008], [0.165, 6.199, 11.469], [2.756, 3.814, 5.713], [6.211, 10.37, 6.317], [7.351, 2.207, 10.154], [10.495, 1.789, 7.952], [9.468, 9.701, 8.471], [2.093, 6.323, 6.308], [4.251, 1.66, 6.179], [3.72, 8.786, 9.972], [2.336, 3.318, 10.661], [6.016, 8.259, 10.935], [6.706, 8.83, 6.637], [8.045, 3.649, 6.333], [3.877, 1.631, 14.091], [9.658, 3.298, 11.658], [3.29, 5.213, 6.295], [7.556, 8.618, 12.812], [8.472, 7.3, 14.85], [4.774, 6.578, 9.522], [3.646, 3.051, 11.564], [5.602, 4.056, 9.446], [3.062, 1.96, 12.702], [9.702, 7.098, 12.412], [1.117, 7.121, 7.346], [6.902, 1.66, 13.859], [1.428, 1.684, 5.752], [7.371, 4.934, 5.505], [9.78, 4.975, 8.598], [0.097, 4.706, 14.149], [6.162, 5.963, 5.994], [6.855, 2.518, 6.356], [9.676, 9.382, 6.9], [8.59, 4.231, 7.773], [10.389, 1.69, 6.32], [5.207, 8.136, 9.55], [3.717, 4.89, 7.826], [0.492, 8.458, 6.655], [6.312, 7.642, 12.431], [9.791, 5.584, 10.192], [5.852, 2.481, 9.691], [8.891, 8.028, 13.46], [3.603, 9.095, 23.523], [3.664, 4.243, 18.166], [0.135, 2.762, 19.519], [9.04, 8.477, 18.29], [1.854, 2.694, 23.093], [1.855, 7.943, 23.091], [1.683, 1.964, 15.851], [7.106, 6.654, 23.459], [3.56, 2.837, 19.636], [3.604, 5.279, 21.992], [5.355, 7.942, 23.092], [1.993, 0.404, 17.655], [5.898, 5.243, 14.935], [5.355, 3.011, 17.829], [7.157, 5.462, 19.755], [0.108, 0.029, 21.992], [3.823, 8.04, 19.421], [2.948, 0.684, 15.0], [0.102, 3.844, 23.516], [5.353, 9.409, 21.703], [1.83, 1.71, 19.346], [5.311, 1.604, 19.384], [5.43, 6.871, 19.289], [0.129, 9.718, 17.733], [7.043, 4.175, 18.109], [7.052, 8.027, 19.768], [0.105, 6.655, 23.459], [3.606, 1.404, 23.465], [1.855, 4.158, 21.701], [7.105, 9.457, 18.344], [3.542, 9.486, 18.035], [8.857, 9.413, 21.699], [1.857, 1.432, 21.511], [8.858, 6.684, 21.505], [8.854, 2.692, 23.086], [0.105, 9.096, 23.517], [8.941, 1.773, 19.41], [7.102, 3.843, 23.512], [5.351, 1.43, 21.505], [7.106, 1.403, 23.456], [8.776, 6.792, 19.362], [1.982, 6.848, 19.418], [5.354, 6.681, 21.508], [1.541, 8.638, 18.717], [5.353, 2.693, 23.086], [8.854, 4.161, 21.698], [8.86, 1.433, 21.503], [0.104, 5.278, 21.991], [1.857, 6.68, 21.508], [7.105, 0.027, 21.99], [0.057, 0.226, 19.656], [3.605, 3.846, 23.519], [5.323, 0.11, 17.961], [7.104, 5.278, 21.991], [3.605, 0.028, 21.997], [0.116, 6.058, 19.776], [2.166, 2.98, 17.491], [3.314, 8.267, 16.421], [5.34, 5.486, 17.799], [3.545, 0.302, 19.83], [1.857, 9.407, 21.699], [8.856, 7.945, 23.087], [7.058, 0.279, 19.887], [3.604, 6.653, 23.463], [0.105, 1.404, 23.463], [5.352, 4.16, 21.697], [3.646, 5.5, 19.845], [7.105, 9.094, 23.516], [7.126, 2.813, 19.621], [3.788, 3.012, 14.994], [8.549, 5.861, 17.532], [10.489, 0.912, 16.197], [4.244, 4.656, 14.22], [6.954, 3.158, 13.142], [0.892, 2.641, 12.022], [0.265, 1.083, 13.01], [3.374, 6.017, 15.117], [9.554, 6.705, 16.182], [0.504, 5.828, 15.287], [8.608, 0.365, 17.785], [8.046, 0.96, 12.866], [1.996, 6.881, 16.116], [7.374, 1.539, 15.362], [5.831, 8.081, 17.489], [7.295, 5.024, 13.752], [8.072, 2.645, 11.681], [9.725, 9.403, 13.686], [5.001, 7.214, 15.524], [5.383, 1.123, 13.762], [0.399, 8.009, 16.487], [2.287, 5.844, 17.697], [8.817, 1.621, 16.376]]}, "structure_after_r2SCAN": {"cell_angstrom": [10.5, 10.5, 29.0], "elements": "O O O O O O O O O Si O O Si Si O Si Si Si O O O O O O O Si O O O O O Si O O O O O O O O O O Si Si Si O Si O O O Si O O O Si Si O O Si Si Si O Si O Si Si O O Si O Si Si O Hf O O Hf Hf Hf O O Hf Hf O O O O Hf O O O O Hf Hf Hf Hf Hf O O O O Hf Hf O O O Hf O Hf O O O Hf Hf O O Hf O O Hf O Hf O O O Hf Hf O O O O O O Hf O O O O O O O O O O Ga O Sc O O Ga O O O Ga O O Ga Ga O Sc O O O Ga", "tags": "01101110110101000101001000100111001000011100110111111101000100000100111121112212122111121122111111222112222212221121222222121221111122122212111111111111111111111111", "positions_angstrom": [[2.528, 2.356, 8.019], [6.94, 6.166, 12.191], [0.619, 1.495, 10.046], [9.384, 2.866, 5.747], [0.904, 3.313, 14.23], [0.717, 5.208, 12.495], [8.648, 3.106, 17.244], [5.701, 1.542, 8.405], [4.858, 2.105, 10.797], [2.181, 8.3, 9.973], [9.777, 0.232, 6.016], [1.473, 7.238, 11.029], [1.121, 2.605, 8.793], [9.581, 0.152, 12.603], [4.651, 5.591, 5.477], [5.046, 5.304, 8.631], [5.757, 1.38, 6.792], [10.392, 10.444, 9.714], [10.267, 6.33, 7.832], [8.998, 4.573, 14.128], [6.161, 8.542, 8.134], [0.676, 4.146, 8.637], [5.22, 7.721, 13.519], [8.3, 8.687, 6.465], [2.06, 7.514, 8.617], [2.782, 2.344, 6.401], [4.139, 4.316, 12.225], [6.246, 7.569, 5.691], [6.214, 5.723, 7.599], [9.454, 10.256, 11.03], [1.248, 9.6, 9.908], [0.158, 6.303, 11.379], [2.756, 3.814, 5.713], [6.211, 10.37, 6.317], [7.447, 2.256, 10.03], [10.495, 1.789, 7.952], [9.468, 9.701, 8.471], [2.093, 6.323, 6.308], [4.251, 1.66, 6.179], [3.737, 8.837, 9.901], [2.343, 3.249, 10.5], [6.034, 8.317, 10.847], [6.706, 8.83, 6.637], [8.045, 3.649, 6.333], [3.934, 1.578, 13.887], [9.749, 3.35, 11.658], [3.29, 5.213, 6.295], [7.482, 8.696, 12.756], [8.411, 7.271, 14.681], [4.763, 6.592, 9.508], [3.664, 3.018, 11.393], [5.611, 4.067, 9.456], [3.077, 1.931, 12.534], [9.662, 7.21, 12.278], [1.117, 7.121, 7.346], [6.906, 1.725, 13.654], [1.428, 1.684, 5.752], [7.371, 4.934, 5.505], [9.78, 4.975, 8.598], [0.097, 4.704, 13.939], [6.162, 5.963, 5.994], [6.855, 2.518, 6.356], [9.676, 9.382, 6.9], [8.59, 4.231, 7.773], [10.389, 1.69, 6.32], [5.202, 8.151, 9.494], [3.717, 4.89, 7.826], [0.492, 8.458, 6.655], [6.299, 7.666, 12.315], [9.764, 5.62, 10.161], [5.916, 2.496, 9.653], [8.829, 8.082, 13.344], [3.596, 9.192, 23.152], [3.636, 4.334, 17.796], [0.138, 2.851, 19.203], [9.035, 8.543, 17.935], [1.847, 2.792, 22.721], [1.848, 8.04, 22.719], [1.731, 1.942, 15.551], [7.099, 6.751, 23.088], [3.551, 2.936, 19.275], [3.596, 5.376, 21.621], [5.348, 8.04, 22.72], [1.986, 0.484, 17.29], [5.932, 5.177, 14.747], [5.336, 3.11, 17.472], [7.124, 5.549, 19.398], [0.101, 0.127, 21.62], [3.823, 8.136, 19.062], [3.03, 0.616, 14.796], [0.095, 3.942, 23.145], [5.346, 9.507, 21.332], [1.823, 1.803, 18.985], [5.302, 1.703, 19.008], [5.422, 6.963, 18.94], [0.113, 9.782, 17.377], [7.032, 4.259, 17.738], [7.046, 8.126, 19.43], [0.098, 6.753, 23.088], [3.599, 1.502, 23.094], [1.848, 4.256, 21.33], [7.107, 9.544, 17.999], [3.53, 9.572, 17.672], [8.85, 9.511, 21.328], [1.85, 1.529, 21.14], [8.851, 6.782, 21.134], [8.847, 2.79, 22.714], [0.098, 9.194, 23.145], [8.941, 1.87, 19.051], [7.095, 3.94, 23.141], [5.344, 1.528, 21.134], [7.099, 1.501, 23.085], [8.757, 6.875, 19.018], [1.977, 6.958, 19.066], [5.347, 6.779, 21.136], [1.543, 8.753, 18.381], [5.346, 2.79, 22.715], [8.847, 4.259, 21.326], [8.853, 1.531, 21.132], [0.097, 5.376, 21.619], [1.85, 6.778, 21.136], [7.098, 0.124, 21.619], [0.044, 0.317, 19.287], [3.598, 3.943, 23.147], [5.315, 0.189, 17.612], [7.096, 5.376, 21.619], [3.598, 0.125, 21.625], [0.105, 6.17, 19.421], [2.141, 3.046, 17.15], [3.317, 8.254, 16.14], [5.306, 5.606, 17.417], [3.533, 0.396, 19.461], [1.85, 9.504, 21.328], [8.849, 8.043, 22.716], [7.057, 0.377, 19.523], [3.597, 6.751, 23.091], [0.098, 1.501, 23.091], [5.345, 4.257, 21.325], [3.65, 5.597, 19.484], [7.098, 9.192, 23.145], [7.111, 2.906, 19.252], [3.836, 2.966, 14.774], [8.523, 5.897, 17.238], [10.483, 0.98, 15.886], [4.276, 4.628, 14.004], [6.942, 3.201, 12.91], [0.958, 2.588, 11.945], [0.349, 1.021, 12.935], [3.394, 5.916, 14.965], [9.582, 6.716, 15.936], [0.507, 5.79, 15.107], [8.603, 0.442, 17.436], [8.122, 1.028, 12.762], [1.998, 6.907, 15.798], [7.308, 1.724, 15.182], [5.85, 8.155, 17.156], [7.32, 5.047, 13.554], [8.177, 2.693, 11.545], [9.654, 9.44, 13.67], [5.03, 7.136, 15.383], [5.432, 1.088, 13.527], [0.408, 8.048, 16.171], [2.23, 5.898, 17.399], [8.836, 1.732, 16.062]]}, "run_times": ["melt and quench of 2 cells with the learned potential PET-MAD, 64 runs (164 atoms): 2,055 to 5,384 s each on 4 vCPUs (AMD EPYC, Intel Xeon).", "r²SCAN relaxation, 128 runs (164 atoms): 103 to 858 s each on 16 vCPUs (AMD EPYC, Intel Xeon).", "HSE06 single point, 4 runs (164 atoms): 388 to 704 s each on 16 vCPUs (AMD EPYC, Intel Xeon)."]}